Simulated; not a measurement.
{"formula": "Sc3Hf4TaN8", "space_group": "R-3m", "property": "Bader charges", "method": {"name": "r²SCAN, with Bader's analysis of the density", "program": "our DFT code", "known_error": "In our tests on over 100 crystals, our DFT code's and VASP's mean charges of an element differed by 0.01 e in the median, and by about 0.3 e at most, in perchlorates, where our DFT code's match a calculation with all the electrons."}, "notes": ["A Bader charge is not an oxidation state: in a salt it's usually smaller, and in an alloy it also counts how the atoms share the space.", "Our own script averages the atoms' charges, and gives any maximum of the density on a bond between two like atoms of a non-metal or metalloid to those atoms.", "Electrons between the atoms, as in an electride, count as an atom's unless the density has a maximum there.", "The values leave out spin–orbit coupling."], "values": {"mean_charges_e": {"Sc": 1.76, "Hf": 2.12, "Ta": 1.92, "N": -1.96}, "mean_basin_volumes_Å3": {"Sc": 8.7, "Hf": 10.8, "Ta": 12.1, "N": 12.5}}, "structure": {"cell": {"a": 6.358, "c": 15.522}, "sites": [["Sc", "9d", 0.5, 0, 0.5], ["Hf", "3a", 0, 0, 0], ["Hf", "9e", 0.5, 0, 0], ["Ta", "3b", 0, 0, 0.5], ["N", "6c", 0, 0, 0.2515], ["N", "18h", 0.1664, 0.8336, 0.5837]], "relaxed_in": "r²SCAN", "starting_structure": "a calculated one from the Alexandria database"}, "ground_state": {"method": "r²SCAN", "program": "our DFT code", "energy_above_hull_meV_per_atom": 48, "magnetic_order": "none"}, "run_times": {"this_property": ["Our DFT code, r²SCAN single point with Bader charges (16 atoms, 11×11×11 k-mesh): 14 s on 16 vCPUs (AMD EPYC)."]}}